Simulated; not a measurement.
{"step": "Ni(iPr-dad)2* + O* → Ni(iPr-dad)* + CH3CH(CH3)NCH(O)CHNCH(CH3)CH3*", "abbreviations": {"iPr-dad": "1,4-diisopropyl-1,4-diazabutadiene, C8H16N2"}, "face": "Ni(111)", "about": "Part of a network of reactions for the thermal atomic layer deposition of Ni on itself. The slab was cut from the crystal at rev-vdW-DF2's lattice (a = 3.497 Å), and is 6.1 Å thick, with its lowest 50% of atoms held. It's a magnet in rev-vdW-DF2, with up to 0.7 μB on an atom, and the learned potentials that proposed its structures take no spin. In rev-vdW-DF2's tests of this slab with Cl, CO and an adatom, a finer k-mesh than the energies' moved an energy of adsorption by up to 0.01 eV (0.8%), a wider cell (where the site was the same) by 0.007 eV (0.4%), and more held layers by 0.01 eV (0.6%), where the percentages are of those energies' mean size. r²SCAN+rVV10 makes the clean slab a stronger magnet than rev-vdW-DF2 does (0.81 μB an atom against 0.65), and can stand apart on it: counted from CH₄ and H₂, it puts a C atom 0.48 eV higher, against at most 0.13 on the pure metals without spin.", "method": "Plane-wave PAW DFT in our DFT code. rev-vdW-DF2 made the structures and vibrations, from starts that learned potentials proposed, and r²SCAN+rVV10, optB88-vdW and RPBE are single points on those structures. optB88-vdW is close kin to rev-vdW-DF2, so their agreement shows little, and RPBE has no dispersion, so it binds large fragments too weakly. A star marks what is adsorbed. Each fragment is alone in its cell on a clean face, where a film that grows is crowded and rough. Energies are electronic, with no zero-point energy unless they say so. The slab is Ni100, with its lowest 50 atoms held, in a cell of 1.32 nm² by 27.5 Å, with a dipole correction. Its k-mesh is 2×2 shifted for structures and 2×2 shifted for energies, which are extrapolated from a Gaussian smearing of 0.2 eV. Each energy had a search for lower electronic states. rev-vdW-DF2's also tested for a magnet, and the other methods have spin only where it found one. Reactants and products are each at their lowest found, and apart, from runs that aren't among those timed here. For a metal complex that any cycle doses, a whole silane, H2, O2, O3 and N2O, that is only among the forms in which it lands from the gas.", "search": "The learned potential PET-MAD began 64 scans, and refined the lowest. Another learned potential climbed from 32 copies of the lowest tops.", "known_errors": ["Against 9 binding energies of H, O and small molecules on Ru, Rh and Ir, derived from measurements, the mean absolute error was 0.33 eV (29% of the mean size) in rev-vdW-DF2, 0.49 (43%) in r²SCAN+rVV10, 0.33 (29%) in optB88-vdW and 0.29 (25%) in RPBE. In rev-vdW-DF2, all of them were too strong. RPBE's error is mostly that of NH₃ and two alkanes, which it binds too weakly or not at all. In rev-vdW-DF2, 7 differences between them of over 0.2 eV (0.61 on average) were 25% off, and 100% had the right sign. So rev-vdW-DF2 missed our pass mark (0.2 eV and 25%, with differences under 50% off and 85% right in sign). Trends between faces are barely tested. No measured case had a halogen, a precursor or a large ligand, or was on Mo or a compound.", "In all 26 whole reactions that were checked against tabulated enthalpies (of metal halides, carbonyls and RuO₄), all four methods put the way from the gaseous precursor to the film too far uphill, by a mean 1.6 to 1.9 eV a molecule (47% to 57% of the mean size). Their spread doesn't show this error, and how it's shared among the steps is unknown.", "A random 162 steps were searched again on PET-MAD alone, about three times as hard and from another seed. In rev-vdW-DF2 its top was over 0.1 eV lower (about 14% of a typical barrier) in 24, and that much higher in 11. Only 10 of the lower ones were converged saddles that lead to the products, and those were at most 0.5 eV lower.", "As a test of the program alone, VASP made r²SCAN+rVV10 single points on the same structures for 1099 steps of smaller fragments without spin. Its barriers differed from our DFT code's by a mean 0.004 eV (0.6% of their mean size), and by at most 0.03."], "outcome": "Its barrier is unknown, which doesn't show that the step is slow. DFT converged no saddle on the lowest proposed path, and gave no sound estimate of its top.", "reaction_energy_eV": {"rev-vdW-DF2": 0.36, "r²SCAN+rVV10": 0.21, "optB88-vdW": 0.29, "RPBE": -0.13, "range": "0.49 eV, 198% of their mean size (0.15 eV without RPBE)", "signs": "differ, but only by RPBE's"}, "notes": ["Ni(iPr-dad)2* is taken as it lands from the gas, with no full bond from its Ni to the slab. A form with one may be much lower, and may be the one in which it lands on another face.", "Whatever has over nine atoms other than H is in a wider cell than the rest. Each energy is taken against its own cell's clean slab."], "run_times": ["a search for a fragment's poses with the learned potential PET-MAD (153 atoms): 2,166 s on 16 vCPUs (AMD EPYC).", "a search for a step's saddles with the learned potential PET-MAD (154 atoms): 10,202 s on 16 vCPUs (AMD EPYC).", "rev-vdW-DF2 search for a saddle and its ends in our DFT code, with the learned potential PET-MAD choosing the steps (154 atoms): 26,599 s on 16 vCPUs (Intel Xeon).", "rev-vdW-DF2 relaxation of a slab in our DFT code (100 atoms): 535 s on 16 vCPUs (Intel Xeon).", "rev-vdW-DF2 single point on a slab in our DFT code, with a search for lower electronic states, 2 runs (100 atoms): 531 to 764 s each on 16 vCPUs (Intel Xeon).", "r²SCAN+rVV10 single point on a slab in our DFT code, with a search for lower electronic states (100 atoms): 1,087 s on 16 vCPUs (Intel Xeon).", "optB88-vdW single point on a slab in our DFT code, with a search for lower electronic states (100 atoms): 870 s on 16 vCPUs (Intel Xeon).", "RPBE single point on a slab in our DFT code, with a search for lower electronic states (100 atoms): 304 s on 16 vCPUs (Intel Xeon).", "searches for saddles and their ends with a learned potential, and not DFT (154 atoms): 38 s on one shared H100.", "rev-vdW-DF2 relaxation of a held top in our DFT code, with the learned potential PET-MAD choosing the steps (154 atoms): 818 s on 16 vCPUs (AMD EPYC)."]}